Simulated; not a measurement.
{"formula": "ScV3O9", "space_group": "C2/c", "property": "lattice thermal conductivity", "of": {"temperature_K": 300}, "method": {"name": "the phonons' Boltzmann equation by relaxation times, with three-phonon and isotope scattering, and wave-like tunnelling between branches, on forces from r²SCAN", "program": "The DFT code and phono3py 4.13, with our own scripts for the force constants", "known_error": "In our tests near 300 K, some in PBEsol, crystals that were too anharmonic for this method or had imaginary modes came out at 0.3 to 4 times the measured value."}, "notes": ["The crystal is taken as perfectly ordered, and any mixing of its elements on one kind of site, as in a solid solution, would usually lower the conductivity, and greatly if their masses differ widely.", "An element's sites are numbered in the order in which the structure lists them.", "Wavevectors q are in the reciprocal axes of the conventional cell.", "The remaining notes are on the crystal's structure and ground state.", "In our tests on thirteen oxides of pentavalent V, the gap in r²SCAN was from 13% narrower than the measured one to 30% wider, and more often wider."], "caution": "Some of these results are doubtful; see the notes after them.", "values": {"conductivity_W_per_m_K": null}, "structure": {"cell": {"a": 14.39, "b": 7.134, "c": 10.293, "beta": 125.99}, "sites": [["Sc", "4c", 0.25, 0.25, 0], ["V", "4e", 0, 0.4683, 0.25], ["V", "8f", 0.1172, 0.1023, 0.1774], ["O", "4a", 0, 0, 0], ["O", "8f", 0.0698, 0.3236, 0.1935], ["O", "8f", 0.0976, 0.3986, 0.9019], ["O", "8f", 0.1575, 0.0309, 0.8341], ["O", "8f", 0.2251, 0.1281, 0.1627]], "relaxed_in": "r²SCAN", "starting_structure": "a calculated one from the Alexandria database"}, "ground_state": {"method": "r²SCAN", "program": "dft", "energy_above_hull_meV_per_atom": 0, "magnetic_order": "none"}, "notes_on_the_results": {"notes": ["The conductivity isn't settled, since the fitted force constants give imaginary phonons, among them one of 19i cm⁻¹ at q = (0, 2/3, 0) (in the Brillouin zone of C2/c), with 70% of its kinetic energy on O (25% on O4 and 16% on O3) and 26% on V (23% on V2), so the crystal may be unstable at 0 K in this method, though the error from the fit or the k-points can be as large in a soft mode.", "With the imaginary modes simply left out, phono3py gives 1.2 W/(m K) at 300 K, as a mean over directions, with principal values from 1.1 to 1.3. That is by relaxation times and tunnelling, and without four-phonon scattering. It may be far off, and counts as no value. In our test in DFT, five real crystals with modes of up to 110i cm⁻¹ came out at 0.3 to 1.9 times their measured conductivities.", "In its harmonic spectrum, by frozen waves, a mode at Γ or on the zone's boundary is too soft, beside the calculation's noise, to be sure of its frequency or that it's real."]}, "run_times": {"this_property": ["Drawing of randomly displaced supercells: 3 s on 4 vCPUs (Intel Xeon).", "r²SCAN single point, 70 runs: from 11 s (130 atoms, 1 k-point) to 60 s (130 atoms, 6 k-points) on 16 vCPUs (AMD EPYC), summing to 24 min.", "r²SCAN single point, 4 runs (78 atoms, 2 k-points): 24 to 27 s each on 4 vCPUs (AMD EPYC), summing to 1.7 min.", "r²SCAN DFPT permittivity and Born charges with their ground state (26 atoms, 24 k-points, further k-points of its own for the field's response): 21 s on 16 vCPUs (AMD EPYC).", "phono3py, harmonic phonons, after a fit of force constants to given forces (26 atoms, 210 q-points): 3.2 min on 16 vCPUs (Intel Xeon).", "phono3py, phonon Boltzmann transport by relaxation times with three-phonon scattering, after a fit of force constants to given forces (26 atoms, 210 q-points): 5.5 min on 16 vCPUs (Intel Xeon).", "Together these used 8.9 vCPU-hours."]}}